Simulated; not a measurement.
{"formula": "Pb2MnSbO8", "space_group": "C2/m", "property": "relaxed structure and formation energy", "method": {"name": "r²SCAN", "program": "dft", "known_error": "On oxides and halides in our tests, it missed measured formation enthalpies by 0.07 eV per atom and volumes by 1% on average. Its competing phases and elements may have used any of our builds. Put on one zero, their energies agreed within 0.13 meV per atom in nine of ten, but about one magnetic run in fifty ended in another state."}, "notes": ["A learned potential took the relaxation's first steps, and DFT finished it. No distortion of lower symmetry was looked for, except any that an order of spins or orbitals brings, so the crystal may be unstable against one.", "The values with spin–orbit coupling rest on a further run, with no atom moved and the spins started along c. All the others leave it out. In our tests on four compounds of Pb, formation energies lay 0.12 eV per atom below measured enthalpies on average without the coupling, and 0.03 below with it.", "The hull is built from a list of measured and predicted phases of these elements, in the same method. Most of those were relaxed by a learned potential and then loosely by DFT, which in a few left the potential's cell as it was.", "In our tests the cohesive energies of 22 transition metals missed by 0.4 eV per atom on average, and a compound carries its elements' errors in proportion.", "Without spin–orbit coupling, which lowers free atoms of Tl, Pb, Bi and Po, the cohesive energy is too high.", "A label such as O1 counts that element's sites, in the structure's order.", "Our list of phases has no other structure of this formula, so none was compared.", "Without a U, r²SCAN can turn an insulating oxide or halide with moments into a metal.", "r²SCAN can give a metal moments that are too large, or that the real one lacks, and can choose the wrong order."], "caution": "Some of these results are doubtful; see the notes after them.", "structure": {"cell": {"a": 6.841, "b": 6.711, "c": 6.539, "beta": 92.5}, "sites": [["Pb", "4i", 0.4937, 0, 0.245], ["Mn", "2a", 0, 0, 0], ["Sb", "2c", 0, 0, 0.5], ["O", "4g", 0, 0.287, 0], ["O", "4h", 0, 0.2947, 0.5], ["O", "4i", 0.1727, 0, 0.2523], ["O", "4i", 0.1909, 0, 0.7342]], "relaxed_in": "r²SCAN", "before_relaxation": {"source": "a calculated one from the Alexandria database", "space_group": "C2/m", "cell": {"a": 6.947, "b": 6.826, "c": 6.633, "beta": 92.54}, "sites": [["Pb", "4i", 0.4947, 0, 0.2459], ["Mn", "2a", 0, 0, 0], ["Sb", "2c", 0, 0, 0.5], ["O", "4g", 0, 0.2901, 0], ["O", "4h", 0, 0.295, 0.5], ["O", "4i", 0.1725, 0, 0.2535], ["O", "4i", 0.1899, 0, 0.7334]]}}, "values": {"formation_energy_eV_per_atom": -1.346, "energy_above_hull_meV_per_atom": 112, "cohesive_energy_eV_per_atom": 4.19, "band_gap_eV": 0.0, "states_at_fermi_level_per_eV_per_atom": null, "unenhanced_sommerfeld_coefficient_mJ_per_K2_per_mol_of_atoms": null, "density_g_per_cm3": 7.96, "volume_Å3_per_atom": 12.5, "magnetic_order": "antiferromagnetic", "kind_of_order_is_decided_in_this_method": false, "net_moment_μB_per_formula_unit": 0.0, "formation_energy_with_spin_orbit_eV_per_atom": -1.299, "band_gap_with_spin_orbit_eV": 0.0, "states_at_fermi_level_with_spin_orbit_per_eV_per_atom": null, "dimensions_of_bonding": 3, "is_polar": false, "nearest_neighbours_Å": {"Mn–O": 1.93, "Sb–O": 1.97, "Pb–O": 2.15}, "neighbours": {"Pb": "6 O (2 at 2.15, 3 at 2.16 and 1 at 2.20 Å) [PbO₆ octahedron, angles 79 to 99°]", "Mn": "6 O (2 at 1.93, 2 at 1.99 and 2 at 2.22 Å) [MnO₆ octahedron, uneven bonds, angles 72 to 108°]", "Sb": "6 O (2 at 1.97, 2 at 1.98 and 2 at 2.05 Å) [SbO₆ octahedron, angles 77 to 103°]", "O1": "1 Mn at 1.93 Å and 2 Pb at 2.15 Å", "O2": "1 Sb at 1.98 Å and 2 Pb at 2.16 Å", "O3 and O4": "1 Mn at 1.99 to 2.22 Å, 1 Sb at 1.97 to 2.05 Å and 1 Pb at 2.16 to 2.20 Å"}, "shortest_distances_of_other_pairs_Å": {"Pb–Pb": 3.21, "Mn–Sb": 3.27, "Pb–Mn": 3.67, "Pb–Sb": 3.75}, "lowest_mixture_of_other_formulas": [{"formula": "PbMn2O6", "space_group": "P-31m", "share_of_atoms": 0.375, "formation_energy_eV_per_atom": -1.692, "structure_is_from": "Alexandria"}, {"formula": "Pb6Sb2O13", "space_group": "Imm2", "share_of_atoms": 0.35, "formation_energy_eV_per_atom": -1.35, "structure_is_by_analogy": true}, {"formula": "PbSb2O6", "space_group": "P-31m", "share_of_atoms": 0.225, "formation_energy_eV_per_atom": -1.552, "structure_is_from": "the Materials Project"}, {"formula": "O2", "space_group": "C2/m", "share_of_atoms": 0.05, "formation_energy_eV_per_atom": -0.028, "structure_is_from": "the Materials Project"}], "energy_above_that_mixture_meV_per_atom": 112}, "notes_on_the_results": {"notes": ["Through its 6 O, Pb shares edges with 2 Pb, and corners with 4 Mn and 4 Sb. Through its 6 O, Mn shares edges with 2 Sb, and corners with 8 Pb. Through its 6 O, Sb shares edges with 2 Mn, and corners with 8 Pb.", "The formation energy is relative to fcc Pb, antiferromagnetic δ-Mn (lower in r²SCAN than its usual form), rhombohedral Sb and O₂ molecules.", "The magnetic order is undecided, since the lowest states are too close to rank with confidence.", "Its Fermi level lies about 0.7 eV above a gap of about 0.6 eV, with 2 electrons between them for every 24 atoms.", "No value is given for the states at the Fermi level or the Sommerfeld coefficient, since the states vary too steeply with energy there for an average to describe them."]}, "run_times": {"relaxation_and_ground_state": ["The learned potential PET-OMat, first guess at the structure, which DFT may not use (12 atoms): 10 s on 4 vCPUs (Intel Xeon).", "r²SCAN single point (12 atoms, 64 k-points, spin-polarised): 11 s on 4 vCPUs (Intel Xeon).", "r²SCAN single point, 14 runs (spin-polarised): from 7 s (12 atoms, 240 k-points, light settings) to 47 s (48 atoms, 60 k-points, light settings) on 16 vCPUs, summing to 4.3 min.", "r²SCAN relaxation, 2 runs (spin-polarised): 34 s (12 atoms, 256 k-points, 7 steps) and 79 s (24 atoms, 320 k-points, 6 steps) on 16 vCPUs (Intel Xeon).", "r²SCAN single point with band energies (24 atoms, 320 k-points, bands at 236 k-points, spin-polarised): 80 s on 16 vCPUs (Intel Xeon).", "r²SCAN single point with density of states (24 atoms, 72 k-points, 576-point k-mesh for the density of states, spin-polarised): 39 s on 16 vCPUs (Intel Xeon).", "r²SCAN+SOC single point with density of states (24 atoms, 72 k-points, 576-point k-mesh for the density of states): 3.0 min on 16 vCPUs (Intel Xeon).", "Together these used 3.0 vCPU-hours."]}}